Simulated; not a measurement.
{"layers_of": "N(CH3)3", "formula": "C3H9N", "series": "Only the coverage changes.", "face": "Co(0001)", "about": "Part of a network of reactions for the thermal atomic layer deposition of Co on itself. The slab was cut from the crystal at rev-vdW-DF2's lattice (a = 2.478, c = 4.003 Å), and is 6.0 Å thick, with its lowest 50% of atoms held. It's a magnet in rev-vdW-DF2, with up to 1.7 μB on an atom, and the learned potentials that proposed its structures take no spin. In rev-vdW-DF2's tests of this slab with Cl, CO and an adatom, a finer k-mesh than the energies' moved an energy of adsorption by up to 0.02 eV (1.2%), a wider cell (where the site was the same) by 0.01 eV (0.7%), and more held layers by 0.02 eV (0.9%), where the percentages are of those energies' mean size. r²SCAN+rVV10 makes the clean slab a stronger magnet than rev-vdW-DF2 does (1.80 μB an atom against 1.67), and can stand apart on it: counted from CH₄ and H₂, it puts a C atom 0.67 eV higher, against at most 0.13 on the pure metals without spin.", "method": "Plane-wave PAW DFT in our DFT code. rev-vdW-DF2 made the structures and vibrations, from starts that learned potentials proposed, and r²SCAN+rVV10, optB88-vdW and RPBE are single points on those structures. optB88-vdW is close kin to rev-vdW-DF2, so their agreement shows little. RPBE has no dispersion, so it binds large fragments too weakly, to the slab and to each other. A star marks what is adsorbed. Energies are electronic, with no zero-point energy unless they say so. PET-MAD ran with D3 dispersion. The slab is Co64, with its lowest 32 atoms held, in a cell of 0.85 nm² by 22.5 Å, with a dipole correction. Its k-mesh is 2×2 shifted for structures and 3×3 shifted for energies, which are extrapolated from a Gaussian smearing of 0.2 eV. Each energy had a search for lower electronic states. rev-vdW-DF2's also tested for a magnet, and the other methods have spin only where it found one. Each layer is the lowest that was found with every copy whole and touching the slab, and with no atom of the slab over about 1.8 Å from its site. It has to repeat with the cell, so an order that doesn't fit is missed. Copies may not come within bonding distance, of about 1.25 single bonds, except by metal, Si or B atoms, or as bare P. Nothing here tests a layer against breaking up, or against a compound of the film.", "known_errors": ["Against 9 binding energies of H, O and small molecules on Ru, Rh and Ir, derived from measurements, the mean absolute error was 0.33 eV (29% of the mean size) in rev-vdW-DF2, 0.49 (43%) in r²SCAN+rVV10, 0.33 (29%) in optB88-vdW and 0.29 (25%) in RPBE. In rev-vdW-DF2, all of them were too strong. RPBE's error is mostly that of NH₃ and two alkanes, which it binds too weakly or not at all. In rev-vdW-DF2, 7 differences between them of over 0.2 eV (0.61 on average) were 25% off, and 100% had the right sign. So rev-vdW-DF2 missed our pass mark (0.2 eV and 25%, with differences under 50% off and 85% right in sign). Trends between faces are barely tested. No measured case had a halogen, a precursor or a large ligand, or was on Mo or a compound.", "Against the 7 densest layers seen in vacuum on Ru and Rh, the mean absolute error was 0.10 of a layer (17% of the mean size) in rev-vdW-DF2, 0.14 (23%) in r²SCAN+rVV10, 0.10 (17%) in optB88-vdW and 0.08 (14%) in RPBE. Ours end where one more molecule binds by under 30 kT, partly at assumed temperatures, and Cl's and Br's were 56% and 31% too dense in rev-vdW-DF2, though slow sticking may limit the measured ones. Against 2 measured falls of binding with coverage on Ru, the mean absolute error was 0.18 eV (41% of the mean size) in rev-vdW-DF2, 0.15 (34%) in r²SCAN+rVV10, 0.18 (40%) in optB88-vdW and 0.07 (16%) in RPBE. So rev-vdW-DF2 met our pass mark (20% in the layers, and 0.2 eV and 50% in the falls). No measured case was of a large ligand, or on Mo or a compound.", "For 42 random fragments and faces, a search twice as long from another seed differed by 0.010 eV a copy on average over 216 counts (4% of their mean change with coverage), and 0.24 at worst, where no atom of the slab had moved by over 0.8 Å. Where one had, it was 0.037 eV a copy on average over 69 counts (11% of their mean change with coverage), and 0.23 at worst.", "In 54 random cases with no spin in the narrower cells, VASP's r²SCAN+rVV10 gave the changes in a copy's mean energy with coverage within 0.011 eV of this program's on average (2.4% of their mean size), and 0.05 eV at worst."], "search": "At each count the learned potential PET-MAD began 80 to 96 relaxations, of ordered and random arrangements and of changes to the lowest. Another learned potential also ranked the lowest, with short anneals. DFT relaxed up to 4 of each count, and a lower one may exist.", "reaction": "N(CH3)3(g) → N(CH3)3*", "how_to_read": "A further copy's energy is the mean for those added since the row before. Structures have z from the clean slab's highest atom, and leave out H. Distances between copies leave out H.", "clean_face_in_rev-vdW-DF2": {"sides_Å": [[9.91, 0.0], [-4.96, 8.58]], "repeats_of_its_smallest_cell": 16, "work_function_eV": 5.21, "highest_atoms_Å": "Co 0.00 1.43 -1.94; Co -1.24 3.57 -1.94; Co -2.48 5.72 -1.94; Co -3.72 7.87 -1.94; Co 2.48 1.43 -1.94; Co 1.24 3.57 -1.94; Co 0.00 5.72 -1.94; Co -1.24 7.87 -1.94; Co 4.96 1.43 -1.94; Co 3.72 3.57 -1.94; Co 2.48 5.72 -1.94; Co 1.24 7.87 -1.94; Co 7.44 1.43 -1.94; Co 6.20 3.58 -1.94; Co 4.96 5.72 -1.94; Co 3.72 7.87 -1.94; Co 1.24 0.71 0.00; Co 0.00 2.86 0.00; Co -1.24 5.01 0.00; Co -2.48 7.15 0.00; Co 3.72 0.72 0.00; Co 2.47 2.86 0.00; Co 1.24 5.01 0.00; Co 0.00 7.15 0.00; Co 6.19 0.71 0.00; Co 4.95 2.86 0.00; Co 3.72 5.01 0.00; Co 2.48 7.15 0.00; Co 8.67 0.71 0.00; Co 7.43 2.86 0.00; Co 6.19 5.01 0.00; Co 4.95 7.15 0.00"}, "layers": [{"copies": 1, "per_nm²": 1.2, "each_further_copy_eV": {"rev-vdW-DF2": -1.01, "r²SCAN+rVV10": -1.21, "optB88-vdW": -1.09, "RPBE": 0.08, "range": "1.29 eV, 152% of their mean size (0.20 eV without RPBE)", "signs": "differ, but only by RPBE's"}, "in_rev-vdW-DF2": {"copies_by_their_bonds": {"N to 1 Co": 1}, "bonds_to_the_slab_Å": {"N–Co": "2.21"}, "mean_bader_charge_e": 0.04, "work_function_eV": 3.95, "moment_of_the_cell_μB": {"clean": 106.89, "with_it": 106.64}, "largest_move_of_a_slab_atom_Å": 0.2, "structure_Å": "C 3.69 6.47 2.93; N 2.48 7.15 2.41; C 2.47 8.53 2.93; C 1.29 6.45 2.93"}}, {"copies": 2, "per_nm²": 2.4, "each_further_copy_eV": {"rev-vdW-DF2": -0.57, "r²SCAN+rVV10": -0.74, "optB88-vdW": -0.7, "RPBE": 0.59, "range": "1.33 eV, 205% of their mean size (0.17 eV without RPBE)", "signs": "differ, but only by RPBE's"}, "mean_of_all_copies_eV": {"rev-vdW-DF2": -0.79, "r²SCAN+rVV10": -0.97, "optB88-vdW": -0.9, "RPBE": 0.33}, "in_rev-vdW-DF2": {"copies_by_their_bonds": {"no bond to the slab": 2}, "to_the_nearest_other_copy_Å": "3.90", "mean_bader_charge_e": 0.0, "work_function_eV": 3.3, "moment_of_the_cell_μB": {"clean": 106.89, "with_it": 106.54}, "largest_move_of_a_slab_atom_Å": 0.21, "structure_Å": "C 7.96 1.85 3.05; N 8.32 0.53 2.50; C 9.59 0.07 3.09; C 7.26 -0.43 2.90; C 1.58 3.50 3.10; N 2.85 3.04 2.51; C 3.21 1.72 3.05; C 3.90 4.00 2.90"}}], "denser_layers": "With 3 copies DFT's relaxations left no such layer: a copy rose out of contact with the slab (7 starts). So the last row is where the search ended, and a real layer may saturate before or after it.", "whether_the_methods_agree_on_further_copies": {"margin_eV": 0.05, "on_each_member's_sign": {"agree": 0, "disagree": 2}, "on_each_pair's_order": {"agree": 1, "disagree": 0}}, "run_times": ["a search for a fragment's layers with the learned potential PET-MAD (116 atoms): 1,135 s on 16 vCPUs (AMD EPYC).", "anneals by molecular dynamics, and relaxations with a learned potential, and not DFT, 3 runs (77 to 103 atoms): 146 to 161 s each on one shared H100.", "relaxations with a learned potential, and not DFT, 3 runs (77 to 103 atoms): 1 to 3 s each on one shared H100.", "rev-vdW-DF2 relaxation of a slab in our DFT code, 15 runs (64 to 103 atoms): 82 to 665 s each on 16 vCPUs (AMD EPYC, Intel Xeon).", "rev-vdW-DF2 single point on a slab in our DFT code, with a search for lower electronic states, 4 runs (64 to 90 atoms): 137 to 294 s each on 16 vCPUs (AMD EPYC, Intel Xeon).", "r²SCAN+rVV10 single point on a slab in our DFT code, with a search for lower electronic states, 3 runs (64 to 90 atoms): 241 to 809 s each on 16 vCPUs (AMD EPYC, Intel Xeon).", "optB88-vdW single point on a slab in our DFT code, with a search for lower electronic states, 3 runs (64 to 90 atoms): 146 to 484 s each on 16 vCPUs (AMD EPYC, Intel Xeon).", "RPBE single point on a slab in our DFT code, with a search for lower electronic states, 3 runs (64 to 90 atoms): 124 to 337 s each on 16 vCPUs (AMD EPYC, Intel Xeon)."]}